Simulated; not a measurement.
{"formula": "Pt3Zn4", "space_group": "R-3m", "property": "electric field gradients and quadrupole couplings", "method": {"name": "r²SCAN", "program": "dft", "known_error": "These runs use's own PAW data, which differ from the ground state's."}, "notes": ["The gradients are for atoms at rest. Vzz is the tensor's principal value of largest size. A coupling is the size of eQVzz/h, for the isotope's tabulated quadrupole moment Q (Stone, IAEA, INDC(NDS)-0833, 2021). A site's number counts its element's sites in the structure's order.", "Spin–orbit coupling is left out, which can move the gradients at and beside Pt. In our tests it moved some heavy elements' by next to nothing, and Bi's in Bi₂Se₃ by over half."], "caution": "Some of these results are doubtful; see the notes after them.", "structure": {"cell": {"a": 4.279, "c": 20.323}, "sites": [["Pt", "3a", 0, 0, 0], ["Pt", "6c", 0, 0, 0.2536], ["Zn", "6c", 0, 0, 0.1298], ["Zn", "6c", 0, 0, 0.3859]], "relaxed_in": "r²SCAN", "starting_structure": "a calculated one from the Alexandria database"}, "values": {"sites": {"Pt1": {"Vzz_1e21_V_per_m2": -3.22, "asymmetry": 0.0, "Vzz_axis": "along c (towards a neighbouring Zn)"}, "Pt2": {"Vzz_1e21_V_per_m2": 2.35, "asymmetry": 0.0, "Vzz_axis": "along c (towards a neighbouring Zn)"}, "Zn1": {"Vzz_1e21_V_per_m2": -4.93, "asymmetry": 0.0, "isotope": "67Zn", "quadrupole_coupling_size_MHz": 14.5, "highest_NQR_line_MHz": 4.36}, "Zn2": {"Vzz_1e21_V_per_m2": 5.27, "asymmetry": 0.0, "isotope": "67Zn", "quadrupole_coupling_size_MHz": 15.5, "highest_NQR_line_MHz": 4.66}}}, "ground_state": {"method": "r²SCAN", "program": "dft", "energy_above_hull_meV_per_atom": 64, "magnetic_order": "none"}, "notes_on_the_results": {"notes": ["At Pt1, a coarser mesh of k-points changes the gradient by 6%.", "By Löwdin's projections in the DFT code, Pt1's d orbitals hold 9.35 electrons, and dxy + dx²−y² − (dxz + dyz)/2 − dz² is +0.02, with z along the axis of Vzz; Pt2's d orbitals hold 9.39 electrons, and dxy + dx²−y² − (dxz + dyz)/2 − dz² is −0.02, with z along the axis of Vzz. These counts move charge from anions to cations, so they compare only between sites with like neighbours, and to about 0.03 electron. A positive imbalance makes Vzz more positive, but uneven p orbitals, which aren't counted, often outweigh it.", "The gradient at Pt1 and Pt2 is what is left of large parts that cancel.", "At Zn1 and Zn2, a coarser mesh of k-points may change the gradient by up to a quarter, or by 0.04 × 10²¹ V/m² where it is small.", "We haven't compared a gradient at Pt1 and Pt2 with measurement, so the known error doesn't cover it."]}, "run_times": {"this_property": ["r²SCAN single point with electric field gradients (7 atoms, 4,000 k-points): 79 s on 4 vCPUs (Intel Xeon).", "r²SCAN single point with electric field gradients on a coarser k-mesh as a check (7 atoms, 2,048 k-points): 25 s on 4 vCPUs (Intel Xeon).", "r²SCAN single point (7 atoms, 864 k-points): 18 s on 4 vCPUs (AMD EPYC).", "Together these used 8.1 vCPU-minutes."]}}